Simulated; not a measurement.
{"formula": "NaGaBr4", "space_group": "Pnma", "property": "band gap", "method": {"name": "HSE06, without phonons or spin–orbit coupling, but for the values that name the coupling", "program": "dft", "known_error": "In our tests on ten ionic halides to which it gave 4 to 6 eV, HSE06 was 1.1 to 2.6 eV narrower than the measured band gap."}, "values": {"band_gap_eV": 4.78, "gap_type": "direct", "valence_top_at": "Γ", "conduction_bottom_at": "Γ", "least_direct_gap_eV": 4.78, "band_gap_with_spin_orbit_eV": 4.68}, "structure": {"cell": {"a": 13.708, "b": 7.376, "c": 7.336}, "sites": [["Na", "4c", 0.153, 0.25, 0.0503], ["Ga", "4c", 0.3992, 0.25, 0.2972], ["Br", "4c", 0.037, 0.25, 0.3854], ["Br", "4c", 0.4476, 0.25, 0.6034], ["Br", "8d", 0.2008, 0.4987, 0.7346]], "relaxed_in": "r²SCAN+rVV10", "starting_structure": "a calculated one from the Materials Project"}, "ground_state": {"method": "r²SCAN+rVV10", "program": "dft", "energy_above_hull_meV_per_atom": 0, "band_gap_eV": 4.04, "magnetic_order": "none"}, "notes_on_the_results": {"notes": ["The gap with spin–orbit coupling is HSE06's, less the 0.10 eV that the coupling takes from the gap in r²SCAN on this structure."]}, "run_times": {"this_property": ["HSE06 single point with band energies (24 atoms, 8 k-points, bands at 4 k-points): 22 s on 32 vCPUs (AMD EPYC).", "r²SCAN single point (24 atoms, 18 k-points): 18 s on 4 vCPUs (AMD EPYC).", "r²SCAN single point (24 atoms, 75 k-points): 13 s on 16 vCPUs (AMD EPYC).", "r²SCAN single point with band energies (24 atoms, 18 k-points, bands at 22 k-points): 12 s on 16 vCPUs (AMD EPYC).", "r²SCAN single point with band energies (24 atoms, 18 k-points, bands at 4 k-points): 18 s on 4 vCPUs (AMD EPYC).", "r²SCAN+SOC single point with band energies (24 atoms, 18 k-points, with a search for the band edges over many further k-points): 25 s on 16 vCPUs (AMD EPYC).", "Together these used 27 vCPU-minutes.", "Of these, the runs added for a study of the band edges with spin–orbit coupling (methods run: r²SCAN, r²SCAN+SOC) used 16 vCPU-minutes.", "A calculation may also rest on runs that weren't added for it."]}}